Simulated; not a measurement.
{"formula": "ScAl3", "space_group": "Pm-3m", "property": "the elastic constants, and the bulk, shear and Young's moduli", "method": {"name": "small strains, starting from the crystal as relaxed in vdW-DF3-opt2", "program": "VASP 6.6.1", "run_in": "vdW-DF3-opt2", "as_run": ["VASP strained the relaxed crystal, in vdW-DF3-opt2."], "in_general": "The cell is strained slightly along each independent direction, its atoms are relaxed, and the elastic constants are read from the stresses, in the ground state's own method and magnetic order. The moduli are Hill's means for a dense polycrystal at 0 K. They say how a perfect crystal gives at first, and nothing of when it yields or breaks. Our DFT code, VASP or ABINIT gives the forces and stresses, and our own scripts fit the constants to them. Outside our DFT code they also relax the atoms, and they correct VASP's stress for its cutoff."}, "notes": ["VASP strained the relaxed crystal, in vdW-DF3-opt2."], "values": {"bulk_modulus_in_GPa": 89, "shear_modulus_in_GPa": 71, "Young's_modulus_in_GPa": 169}, "structure": {"cell": {"a": 4.086}, "sites": [["Sc", "1a", 0, 0, 0], ["Al", "3c", 0, 0.5, 0.5]], "relaxed_in": "vdW-DF3-opt2", "starting_structure": "a calculated one from the Materials Project"}, "notes_on_the_results": {"notes": ["Elastic constants in GPa (atoms relaxed under strains of about 2%): C₁₁ = 185, C₁₂ = 40.9, C₄₄ = 70.8.", "A polycrystal, by Hill's mean: bulk modulus 88.8 GPa, shear modulus 71.2 GPa, Young's modulus 169 GPa, Poisson's ratio 0.18."]}, "run_times": {"this_calculation": ["The learned potential PET-OMat, finite-difference Hessian to precondition DFT's relaxation, 2 runs (4 atoms): 1 s each on 4 vCPUs (AMD EPYC).", "VASP, vdW-DF3-opt2 relaxation in a fixed cell for the elastic constants, 2 runs (4 atoms, 18×18×18 k-mesh, 1 step): 81 s each on 16 vCPUs (AMD EPYC).", "Together these used 43 vCPU-minutes."]}}